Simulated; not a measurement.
{"formula": "Li2V3SbO8", "space_group": "R-3m", "property": "refractive index and optical absorption", "method": {"name": "r²SCAN+U by independent particles, moved to HSE06's gap, without excitons, local fields, phonons or spin–orbit coupling", "program": "dft", "known_error": "We have no test on magnets, and in our tests on 54 other crystals with direct gaps over 1.2 eV, it missed the refractive index measured below the gap by 3% on average."}, "notes": ["The onsets share the error of HSE06's gap. In our tests on seven magnetic oxides of Ti or V, HSE06's gap was 0.9 to 2.2 eV wider than the measured one.", "The remaining notes are on the crystal's structure and ground state.", "In our tests on oxides, the gap in r²SCAN with a U missed measured ones by 0.5 eV on average, and was about as often too wide as too narrow.", "r²SCAN+U can choose the wrong magnetic order, or give one to a crystal that really has none."], "caution": "Some of these results are doubtful; see the notes after them.", "values": {"refractive_index_at_long_wavelengths": 2.04, "electronic_permittivity": 4.18, "refractive_index_at_589_nm": 2.15, "refractive_index_at_589_nm_by_polarisation": {"across c": 2.21, "along c": 2.03}, "birefringence_at_long_wavelengths": 0.085, "birefringence_at_589_nm": 0.176, "abbe_number": 8.3, "onset_of_direct_absorption_at_1_per_μm_eV": 3.01, "onset_above_band_gap_eV": 0.01, "onset_of_direct_absorption_at_10_per_μm_eV": 3.01, "direct_absorption_at_589_nm_per_μm": 0, "efficiency_of_an_ideal_solar_cell_0.5_μm_thick_by_direct_absorption_percent": 4.4}, "structure": {"cell": {"a": 5.918, "c": 15.035}, "sites": [["Li", "6c", 0, 0, 0.3694], ["V", "9d", 0.5, 0, 0.5], ["Sb", "3a", 0, 0, 0], ["O", "6c", 0, 0, 0.2342], ["O", "18h", 0.1514, 0.8486, 0.0842]], "relaxed_in": "r²SCAN+U (U = 1 eV on V)", "starting_structure": "a calculated one from the Materials Project"}, "ground_state": {"method": "r²SCAN+U", "program": "dft", "energy_above_hull_meV_per_atom": 10, "magnetic_order": "antiferromagnetic"}, "notes_on_the_results": {"notes": ["Every transition is moved up by 1.57 eV, which makes the least direct gap 3.01 eV, as in HSE06. That is also its band gap, to within 0.02 eV.", "The transition across r²SCAN+U's least direct gap is weak: its Kane energy 2|p|²/m is 0.10 eV, as a mean over polarisations (0.15 across c and 0.00 along c). No transition at that point up to 3.0 eV higher has a mean Kane energy of 1 eV. But absorption is strong just above that gap, so the transition across the least direct gap doesn't describe the edge.", "Some polarisation reaches 1 per μm at 3.01 eV, and at 3.65 eV all of them do, a spread of 0.64 eV. By axis, it is first reached at 3.01 eV across c and 3.65 eV along c.", "Up to 10 eV, the mean ε₂, smoothed by 0.1 eV, has 5 peaks, of which the lowest in energy and the most prominent are 2.0 at 3.7 eV, 1.9 at 5.6 eV, 6.6 at 8.5 eV and 6.9 at 9.5 eV.", "Sunlight (AM1.5G) offers 1.8 mA/cm² above the band gap of 3.00 eV, of which a film 500 nm thick on a mirror, with no reflection at its front, absorbs 1.8. With only the radiative loss of a perfect absorber with that gap, a film's efficiency would be 4.4%. That is as uncertain as the absorption near the edge.", "The shift exceeds the gap that it corrects, so the strength of the absorption near the edge is uncertain. Where that absorption is strong, the index is uncertain too, even at long wavelengths. In a magnet one shift for all transitions is crude, and those within an ion's own shell, which colour many such crystals, are missing. If p, d or f levels of Sb form a band edge, spin–orbit coupling mixes them, which can brighten a weak or forbidden transition, though not one that parity forbids, and can shrink the spread between polarisations.", "The remaining notes are on the crystal's structure and ground state.", "The crystal's relaxation began in space group P2/c with 28 atoms in the primitive cell, and ended within 0.03 Å of the higher symmetry of space group R-3m.", "Another structure of this formula, one from the Materials Project in space group P31c, lies 10 meV per atom below the crystal."]}, "run_times": {"this_property": ["HSE06 single point with band energies (28 atoms, 36 k-points, bands at 4 k-points, spin-polarised): 96 s on 16 vCPUs (Intel Xeon).", "r²SCAN+U single point with independent-particle optics (28 atoms, 200 k-points, 210 bands, k·p interpolation between the k-points, spin-polarised): 72 s on 16 vCPUs (Intel Xeon).", "r²SCAN+U single point with independent-particle optics (28 atoms, 200 k-points, 1 k-point for the optics, 65 empty bands, spin-polarised): 1.7 min on 16 vCPUs (Intel Xeon).", "Together these used 72 vCPU-minutes."]}}